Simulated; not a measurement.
{"formula": "C8H10BrN3O2", "space_group": "Cc", "property": "relaxed structure and formation energy", "method": {"name": "r²SCAN+rVV10", "program": "dft", "known_error": "On molecular and organic crystals with hydrogen in our tests, none with a Hubbard U, it put 14 formation energies 0.1 eV per atom below their measured enthalpies, and made volumes 5% too small, on average. Its competing phases and elements may have used any of our builds. Put on one zero, their energies agreed within 0.13 meV per atom in nine of ten, but about one magnetic run in fifty ended in another state."}, "notes": ["The hull is built from a list of measured and predicted phases of these elements, in the same method. Most of those were relaxed by a learned potential and then loosely by DFT, which in a few left the potential's cell as it was.", "The formation energy leaves out zero-point energy, which matters with so much hydrogen, and in our tests those of compounds rich in N–H bonds lay 0.06 to 0.19 eV per atom below their measured enthalpies.", "The cohesive energy is relative to free atoms, and not to free molecules.", "An organic compound can lie far above the hull and still keep, since its bonds change only over high barriers.", "The groups are judged by their atoms' distances, and leave out bonds to metals.", "A label such as C1 counts that element's sites, in the structure's order.", "The formation energy is relative to graphite, H₂ molecules, O₂ molecules, N₂ molecules and solid Br₂.", "Our list of phases has no other structure of this formula, so none was compared.", "In a crystal of molecules, the gap in r²SCAN+rVV10 was typically 35 to 45% narrower than by G₀W₀ in our tests."], "values": {"formation_energy_eV_per_atom": -0.303, "energy_above_hull_meV_per_atom": 182, "cohesive_energy_eV_per_atom": 4.74, "band_gap_eV": 2.36, "gap_is_direct": false, "least_direct_gap_eV": 2.39, "density_g_per_cm3": 1.88, "volume_Å3_per_atom": 9.56, "magnetic_order": "none", "covalent_groups_of_non_metals_per_formula_unit": {"C8H10N3O2": 1}, "dimensions_of_bonding": 0, "is_polar": true, "nearest_neighbours_Å": {"H–N": 1.01, "C–H": 1.08, "C–O": 1.23, "C–N": 1.33, "C–C": 1.37, "H–Br": 2.35}, "neighbours": {"C1 and C7": "1 O at 1.23 to 1.24 Å, 1 N at 1.33 to 1.34 Å (O–C–N 124°) and 1 C at 1.50 to 1.52 Å", "C2": "3 C (2 at 1.39 and 1 at 1.50 Å)", "C3 and C6": "1 H at 1.08 Å and 2 C at 1.37 to 1.39 Å (C–C–C 119 to 120°)", "C4 and C8": "1 H at 1.08 to 1.09 Å, 1 N at 1.34 to 1.35 Å and 1 C at 1.37 to 1.38 Å (N–C–C 120 to 121°)", "C5": "2 H at 1.09 and 1.10 Å (107° apart), 1 N at 1.46 Å and 1 C at 1.52 Å (N–C–C 114°)", "H1 and H10": "1 N at 1.02 Å, facing 1 Br at 2.35 to 2.37 Å (N–H···Br 172 to 174°)", "H2, H4, H6, H7, H8 and H9": "1 C at 1.08 to 1.10 Å", "H3": "1 N at 1.01 Å, facing 1 O at 2.63 Å (N–H···O 137°)", "H5": "1 N at 1.02 Å, facing 1 O at 1.85 Å (N–H···O 167°)", "O1 and O2": "1 C at 1.23 to 1.24 Å", "N1 and N2": "2 H at 1.01 to 1.02 Å (119° apart) and 1 C at 1.33 to 1.34 Å", "N3": "3 C (1 at 1.34, 1 at 1.35 and 1 at 1.46 Å)", "Br": "2 H at 2.35 and 2.37 Å (130° apart)"}, "lowest_mixture_of_other_formulas": [{"formula": "NH4CH2O2N", "space_group": "Ibam", "share_of_atoms": 0.458, "formation_energy_eV_per_atom": -0.731, "structure_is_from": "the Materials Project"}, {"formula": "C", "share_of_atoms": 0.292}, {"formula": "NH4Br", "space_group": "P-43m", "share_of_atoms": 0.25, "formation_energy_eV_per_atom": -0.6, "structure_is_from": "the Materials Project"}], "energy_above_that_mixture_meV_per_atom": 182}, "measured": ["Measured at 100 K: a = 5.036 Å, b = 28.821 Å, c = 6.902 Å and β = 109.03° (Li et al., CrystEngComm, 2012; COD 7214654). The relaxed volume is 3.0% smaller. In the measured cell, the relaxed fractional coordinates put every atom but H within 0.09 Å of its measured place, and every H within 0.25 Å. A measured place of H is often rough, above all where it was found with X-rays, which hardly see H and put it too near the atom that it is bonded to.", "Measured: volume 9.86 Å³/atom (100 K, diffraction)."], "structure": {"cell": {"a": 5.008, "b": 28.739, "c": 6.796, "beta": 110.17}, "sites": [["C", "4a", 0, 0.0145, 0], ["C", "4a", 0.0194, 0.1913, 0.9955], ["C", "4a", 0.1848, 0.1726, 0.8871], ["C", "4a", 0.2417, 0.1255, 0.9016], ["C", "4a", 0.2404, 0.05, 0.0601], ["C", "4a", 0.4114, 0.3382, 0.612], ["C", "4a", 0.4473, 0.2579, 0.4902], ["C", "4a", 0.4807, 0.3847, 0.626], ["H", "4a", 0.109, 0.3065, 0.9818], ["H", "4a", 0.2659, 0.1937, 0.7878], ["H", "4a", 0.3037, 0.0375, 0.5864], ["H", "4a", 0.2812, 0.325, 0.6974], ["H", "4a", 0.3384, 0.2607, 0.9778], ["H", "4a", 0.3696, 0.1093, 0.8203], ["H", "4a", 0.3622, 0.0469, 0.228], ["H", "4a", 0.3875, 0.0429, 0.9775], ["H", "4a", 0.4127, 0.4087, 0.7213], ["H", "4a", 0.449, 0.4445, 0.021], ["O", "4a", 0.2164, 0.2458, 0.5021], ["O", "4a", 0.2476, 0.4746, 0.4296], ["N", "4a", 0.0936, 0.0294, 0.5351], ["N", "4a", 0.144, 0.2716, 0.9751], ["N", "4a", 0.1446, 0.0981, 0.0224], ["Br", "4a", 0.1025, 0.3878, 0.0173]], "relaxed_in": "r²SCAN+rVV10", "before_relaxation": {"source": "a measured one from the Crystallography Open Database", "space_group": "Cc", "cell": {"a": 5.036, "b": 28.821, "c": 6.902, "beta": 109.03}, "sites": [["C", "4a", 0, 0.0156, 0], ["C", "4a", 0.0093, 0.1919, 0.9915], ["C", "4a", 0.1697, 0.1735, 0.8815], ["C", "4a", 0.2324, 0.126, 0.8979], ["C", "4a", 0.2375, 0.0503, 0.0543], ["C", "4a", 0.4062, 0.3375, 0.6105], ["C", "4a", 0.431, 0.2575, 0.4874], ["C", "4a", 0.4806, 0.3839, 0.6257], ["H", "4a", 0.0959, 0.302, 0.9697], ["H", "4a", 0.2366, 0.1929, 0.7959], ["H", "4a", 0.2764, 0.0339, 0.5748], ["H", "4a", 0.2863, 0.3258, 0.6806], ["H", "4a", 0.2874, 0.2613, 0.9661], ["H", "4a", 0.3423, 0.1131, 0.8226], ["H", "4a", 0.3494, 0.0467, 0.2008], ["H", "4a", 0.362, 0.0435, 0.9727], ["H", "4a", 0.4196, 0.4039, 0.712], ["H", "4a", 0.4747, 0.4484, 0.0033], ["O", "4a", 0.2024, 0.246, 0.4974], ["O", "4a", 0.254, 0.4734, 0.4381], ["N", "4a", 0.0946, 0.0284, 0.5295], ["N", "4a", 0.1268, 0.2719, 0.9728], ["N", "4a", 0.1404, 0.099, 0.0169], ["Br", "4a", 0.0979, 0.3888, 0.0125]]}}, "notes_on_the_results": {"notes": ["DFT reaches this structure both by itself and after a learned potential has taken the relaxation's first steps. No distortion of lower symmetry was looked for, except any that an order of spins or orbitals brings, so the crystal may be unstable against one.", "The strongest bonds, judged by their lengths, form separate C₈H₁₀O₂N₃ groups and single Br atoms, and the shortest contact between those is H–O at 1.85 Å. That joins two of one kind of part, and not parts of different kinds. Between atoms other than H it is O–N at 2.85 Å.", "No moments survive from a start with parallel spins.", "The band gap is indirect, from the zone-boundary point k = (0.5, 0.5, 0) to a point near k = (0.5, 0, −0.33). The least direct gap lies at a point near k = (0.49, 0.05, −0.06). Here k is in the reciprocal axes of the conventional cell."]}, "run_times": {"relaxation_and_ground_state": ["The learned potential PET-MAD, first guess at the structure, which DFT may not use (48 atoms): 44 s on 4 vCPUs (AMD EPYC).", "r²SCAN+rVV10 single point, 2 runs (48 atoms, spin-polarised): 23 s (36 k-points) and 23 s (30 k-points) on 16 vCPUs (AMD EPYC).", "r²SCAN+rVV10 relaxation, 5 runs (48 atoms): from 12 s (30 k-points, 2 steps) to 43 s (36 k-points, 13 steps) on 16 vCPUs (AMD EPYC), summing to 2.0 min.", "r²SCAN+rVV10 single point with band energies, 3 runs (48 atoms, 30 k-points): from 12 s (bands at 15 k-points) to 26 s (bands at 63 k-points) on 16 vCPUs (AMD EPYC), summing to 57 s.", "Together these used 62 vCPU-minutes."]}}